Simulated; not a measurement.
{"formula": "Hf2Ge", "space_group": "I4/mcm", "property": "core-level shift in X-ray photoemission", "of": {"line": "Ge 3d", "reference": "germanium, in space group 227"}, "method": {"name": "r²SCAN without spin–orbit coupling, with a core electron lifted to the Fermi level on one atom in a supercell of 24 atoms, and the valence electrons relaxed (ΔSCF). Our own script subtracts the reference crystal's result", "program": "VASP 6.6.1, with our DFT code and pydefect 0.10.1 for a charged supercell's images", "known_error": "In our tests on 43 lines of metals it missed the measured shifts by 0.3 eV on average, and Pd's and Pt's in intermetallics were about 0.6 too high."}, "notes": ["The reference is counted from its valence band's top, so the shift is higher than it would be from its Fermi level, by up to its gap. The reference's hole is corrected for its periodic images, and that is subtracted with it.", "A positive shift is a higher binding energy than the reference's. The initial-state part is from the level's depth in the ground state, and the screening part is positive where the hole is screened less well than in the reference. Satellites, vibrations and surfaces are left out.", "The level's depth is from the crystal's own cell, and the screening part from two runs of the supercell with the same settings, with the hole and without. There the hole's atom is a species of its own, and the others may have softer PAW files.", "The reference was calculated at its measured structure."], "caution": "The crystal's structure or ground state is in some doubt; see the notes after the results.", "structure": {"cell": {"a": 6.606, "c": 5.278}, "sites": [["Hf", "8h", 0.1552, 0.6552, 0], ["Ge", "4a", 0, 0, 0.25]], "relaxed_in": "r²SCAN", "starting_structure": "a calculated one from the Materials Project"}, "values": {"binding_energy_from_the_fermi_level_eV": 28.33, "binding_energy_shift_eV": -1.03, "initial_state_part_eV": -0.86, "screening_part_eV": -0.17, "counted_from": "the Fermi level", "reference_counted_from": "the valence band's top"}, "ground_state": {"method": "r²SCAN", "program": "our DFT code", "energy_above_hull_meV_per_atom": 0, "magnetic_order": "none"}, "notes_on_the_results": {"notes": ["The remaining notes are on the crystal's structure and ground state.", "Learned potentials relaxed some other structures of this formula and put them higher, and DFT didn't calculate them, so one may still be lower."]}, "run_times": {"this_property": ["Our DFT code, r²SCAN DFPT permittivity and Born charges with their ground state (2 atoms, 9×9×9 k-mesh, 12×12×12 non-uniform k-mesh for the field's response in a reduced basis): 34 s on 4 vCPUs (Intel Xeon).", "pydefect, image-charge correction: 2 s on 4 vCPUs (AMD EPYC).", "Its runs, timed or not, include those on its reference."]}}